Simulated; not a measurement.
{"formula": "PtO2", "space_group": "P-3m1", "property": "phonon spectrum", "method": {"name": "harmonic phonons by finite displacements in r²SCAN+rVV10", "program": "Our DFT code for the forces and phonopy 4.13 for the interpolation, with our own scripts for the force constants and sums", "known_error": "In our tests of r²SCAN on insulators without moments, the highest optical frequency at Γ, without any longitudinal shift, was typically 1.3% from the measured one (91 crystals) and the entropy at 298 K 1.2% (62), with nine in ten within about 6 and 4%, but one soft polar mode was 30% too low."}, "notes": ["The force constants are from frozen waves at 13 distinct wavevectors, on a superlattice that is at least 12 Å across.", "The LO–TO splitting is from Born charges and ε∞ found by perturbation theory in our DFT code with r²SCAN.", "The optical frequencies at Γ are without the shift of the longitudinal modes.", "The sums over the modes are given whether or not the crystal survives to each temperature, and leave out anharmonicity and thermal expansion.", "An instability between the calculated wavevectors could be missed, as could a weak one to a uniform strain.", "The Debye temperature is that of a Debye spectrum with the same mean frequency, and can lie far from the usual one, which rests on the sound waves.", "The values leave out spin–orbit coupling.", "The remaining notes are on the crystal's structure and ground state.", "A real form can lie above another if it is made at high pressure or temperature. DFT can also misrank two forms, as r²SCAN puts rutile above anatase, and hcp Co above bcc.", "In our tests on compounds of Rh, Ir, Pd, Pt or Au with oxygen or a halogen, the gap in r²SCAN+rVV10 was typically 30 to 50% narrower than HSE06's, which may itself be too wide."], "caution": "Some of these results are doubtful; see the notes after them.", "values": {"has_imaginary_modes": false, "highest_frequency_cm-1": 652, "optical_frequencies_at_gamma_cm-1": [525, 562, 562, 567, 567, 578], "highest_longitudinal_frequency_at_gamma_cm-1": 652, "frequencies_at_zone_boundary_cm-1": {"A": [42, 42, 61, 506, 557, 557, 584, 584, 607], "M": [146, 201, 292, 446, 539, 543, 587, 598, 608], "L": [147, 200, 290, 447, 545, 550, 564, 600, 605]}, "dispersion_cm-1": {"(ζ, 0, 0)": {"ζ = 0": [0, 0, 0, 525, 562, 567, 567, 578, 652], "ζ = 1/8*": [21, 58, 97, 536, 552, 558, 576, 577, 645], "ζ = 1/4": [75, 123, 188, 511, 540, 570, 575, 586, 630], "ζ = 3/8*": [125, 178, 261, 466, 540, 555, 587, 597, 611], "ζ = 1/2": [146, 201, 292, 446, 539, 543, 587, 598, 608]}, "(ζ, ζ, 0)": {"ζ = 0": [0, 0, 0, 525, 562, 567, 567, 578, 652], "ζ = 1/6*": [78, 148, 213, 510, 546, 554, 565, 603, 622], "ζ = 1/4": [126, 213, 271, 491, 509, 552, 560, 594, 635], "ζ = 1/3*": [142, 260, 260, 492, 520, 520, 571, 571, 647], "ζ = 1/2": [146, 201, 292, 446, 539, 543, 587, 598, 608]}, "(0, 0, ζ)": {"ζ = 0": [0, 0, 0, 525, 562, 562, 567, 567, 589], "ζ = 1/8*": [16, 16, 23, 522, 561, 561, 571, 571, 592], "ζ = 1/4": [30, 30, 43, 515, 559, 559, 577, 577, 599], "ζ = 3/8*": [39, 39, 56, 509, 558, 558, 582, 582, 605], "ζ = 1/2": [42, 42, 61, 506, 557, 557, 584, 584, 607]}}, "density_of_states": {"bin_width_cm-1": 40, "percent_of_modes": [1, 4, 5, 8, 5, 5, 5, 2, 0, 0, 0, 4, 8, 19, 23, 13, 1]}, "mean_frequency_cm-1": 430, "mean_frequency_by_element_cm-1": {"Pt": 205, "O": 542}, "debye_temperature_of_the_mean_frequency_K": 824, "widest_gap_cm-1": 154, "branch_groups": [{"branches": 3, "range_cm-1": [0, 292], "kinetic_energy_percent": {"Pt": 91}}, {"branches": 6, "range_cm-1": [446, 652], "kinetic_energy_percent": {"O": 95}}], "zero_point_energy_meV_per_atom": 79.9, "vibrational_free_energy_meV_per_atom": {"50 K": 80, "100 K": 78, "200 K": 71, "298 K": 58, "600 K": -15, "1000 K": -166}, "vibrational_entropy_J_per_K_mol_atoms": {"50 K": 1.3, "100 K": 4.0, "200 K": 9.9, "298 K": 15.8, "600 K": 30.0, "1000 K": 41.9}, "isochoric_heat_capacity_J_per_K_mol_atoms": {"50 K": 2.4, "100 K": 5.6, "200 K": 12.3, "298 K": 17.2, "600 K": 22.5, "1000 K": 24.0}, "isochoric_specific_heat_at_298_K_J_per_g_K": 0.227, "mean_on_site_force_constant_N_per_m": {"Pt": 684, "O": 286}, "rms_displacement_along_one_axis_at_298_K_Å": null, "rms_displacement_along_one_axis_at_0_K_Å": {"Pt": 0.026, "O": 0.048}, "rms_displacement_by_axis_at_298_K_Å": null}, "measured": ["Measured: highest zone-centre phonon 560 cm⁻¹ (α, Eg, highest of Raman-active modes only, Raman scattering)."], "structure": {"cell": {"a": 3.122, "c": 4.024}, "sites": [["Pt", "1a", 0, 0, 0], ["O", "2d", "1/3", "2/3", 0.2308]], "relaxed_in": "r²SCAN+rVV10", "starting_structure": "a calculated one from the Materials Project"}, "ground_state": {"method": "r²SCAN+rVV10", "program": "our DFT code", "energy_above_hull_meV_per_atom": 69, "magnetic_order": "none"}, "repeats": [{"of": "harmonic phonons", "report": ["Where the record gives no value, any figure that this repeat has for it isn't a value either.", "VASP repeated the harmonic phonons with r²SCAN+rVV10, on our DFT code's structure, at all its wavevectors. The Born charges and ε∞ are our DFT code's.", "Stability of the harmonic phonons in r²SCAN+rVV10: no mode is imaginary at the wavevectors that were calculated, and the interpolation finds none between them, though it can miss a weak instability to a uniform strain.", "At Γ the optical modes are at 528, 564 (×2), 568 (×2) and 579 cm⁻¹. That is without the field of a longitudinal wave, with which the highest is 653 cm⁻¹. No mode elsewhere is higher.", "On the zone's boundary, where a wave doubles the cell, the lowest mode at each point is 42 cm⁻¹ at A, 146 cm⁻¹ at M and 146 cm⁻¹ at L. The softest has 87% of its kinetic energy on Pt and 13% on O, and moves the atoms mostly perpendicular to c.", "Branches, with each element's share of their kinetic energy: 3 from 0 to 293 cm⁻¹ (91% Pt); 6 from 446 to 653 cm⁻¹ (95% O). The gap between them is 153 cm⁻¹ wide, and the frequency of its upper edge is 1.53 times that of its lower edge.", "The mean frequency is 431 cm⁻¹. By element it is 206 for Pt and 543 for O. At 298 K the root-mean-square displacement along one axis, averaged over all directions, is 0.085 Å for Pt and 0.095 Å for O. No displacement here counts as a value, and each may be far off, since they rest on an interpolation in which a few waves near zero frequency give 32% of the atoms' mass-weighted mean square displacement.", "The zero-point energy is 80.1 meV per atom, and the vibrational free energy, with it, is 58 meV per atom at 298 K, −15 at 600 K and −165 at 1000 K. At 298 K the entropy is 15.8 and the heat capacity at constant volume 17.1 J/(K·mol of atoms), which is 69% of 3R. These leave out anharmonicity and thermal expansion.", "For this check both codes moved the atoms by about 0.025 Å, and not the first run's 0.003, so our test by energy that the electrons kept their state is looser. VASP's energy at rest isn't tested, since the codes' energies can't be compared.", "VASP repeated the forces on our DFT code's structure."], "run_times": {"this_calculation": ["Our DFT code, r²SCAN+rVV10 single point, 4 runs (3 atoms, 1,152 k-points): 15 s each on 4 vCPUs (AMD EPYC), summing to 60 s.", "Our DFT code, r²SCAN+rVV10 single point, 39 runs: from 7 s (6 atoms, 576 k-points) to 15 s (12 atoms, 288 k-points) on 16 vCPUs (AMD EPYC), summing to 7.0 min.", "phonopy, phonon spectrum and thermal properties from given force constants (3 atoms): 2 s on 4 vCPUs (Intel Xeon)."]}}], "notes_on_the_results": {"notes": ["The zone's boundary is listed only where a wave doubles the cell. The softest mode there has 87% of its kinetic energy on Pt and 13% on O, and moves the atoms mostly perpendicular to c.", "In the interpolation, a few waves near zero frequency give 38% of the atoms' mass-weighted mean square displacement when warm. So the displacements at 298 K are unsettled and may be far off, and those at 0 K and the sums at 50 to 200 K are less sure than the rest.", "The displacements at 0 K are rough, since they rest on long waves that slide layers, chains or molecules past one another.", "The dispersion's lines are in the reciprocal axes of the conventional cell, and run from Γ up to the wave that doubles the primitive cell. A point with * is interpolated, which is least sure for the lowest branches, and can make a real mode imaginary. At ζ = 0 the longitudinal modes have their shift for that direction. Here the interpolation may well make the lowest modes too soft.", "The remaining notes are on the crystal's structure and ground state.", "The crystal lies 69 meV per atom above another structure of this formula, a measured one (COD 1530633) in space group Pnnm."]}, "run_times": {"this_property": ["Our DFT code, r²SCAN+rVV10 single point, 5 runs (3 atoms, 1,152 k-points): 6 to 14 s each on 4 vCPUs (AMD EPYC), summing to 55 s.", "Our DFT code, r²SCAN+rVV10 single point, 39 runs: from 6 s (6 atoms, 576 k-points) to 17 s (12 atoms, 288 k-points) on 16 vCPUs, summing to 7.0 min.", "Our DFT code, r²SCAN DFPT permittivity and Born charges with their ground state (3 atoms, 525 k-points, further k-points of its own for the field's response): 11 s on 4 vCPUs (AMD EPYC).", "phonopy, phonon spectrum and thermal properties from given force constants (3 atoms): 2 s on 4 vCPUs (Intel Xeon).", "phonopy, phonon density of states from given force constants (3 atoms): 2 s on 4 vCPUs (Intel Xeon).", "phonopy, phonon dispersion from given force constants (3 atoms): 1 s on 4 vCPUs (Intel Xeon).", "Together these used 1.9 vCPU-hours."]}}